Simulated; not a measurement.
{"formula": "Sc6MnPd5", "space_group": "Immm", "property": "Bader charges", "method": {"name": "r²SCAN, with Bader's analysis of the density", "program": "our DFT code", "known_error": "In our tests on over 100 crystals, our DFT code's and VASP's mean charges of an element differed by 0.01 e in the median, and by about 0.3 e at most, in perchlorates, where our DFT code's match a calculation with all the electrons."}, "notes": ["Sites are numbered by element in the order of the structure's list, and are given only where an element's atoms differ by 0.05 e or more.", "A Bader charge is not an oxidation state: in a salt it's usually smaller, and in an alloy it also counts how the atoms share the space.", "Our own script averages the atoms' charges, and gives any maximum of the density on a bond between two like atoms of a non-metal or metalloid to those atoms.", "Electrons between the atoms, as in an electride, count as an atom's unless the density has a maximum there.", "The remaining notes are on the crystal's structure and ground state.", "r²SCAN can give a metal moments that are too large, or that the real one lacks, and can choose the wrong order."], "values": {"mean_charges_e": {"Sc": 1.56, "Mn": -0.59, "Pd": -1.75}, "charges_of_unlike_sites_e": {"Pd1": -1.82, "Pd2": -1.8, "Pd3": -1.67}, "mean_basin_volumes_Å3": {"Sc": 11.2, "Mn": 20.6, "Pd": 26.1}}, "structure": {"cell": {"a": 4.673, "b": 6.617, "c": 14.103}, "sites": [["Sc", "4g", 0, 0.2602, 0], ["Sc", "8l", 0, 0.2468, 0.3302], ["Mn", "2b", 0, 0.5, 0.5], ["Pd", "2c", 0.5, 0.5, 0], ["Pd", "4i", 0, 0, 0.1519], ["Pd", "4j", 0.5, 0, 0.3283]], "relaxed_in": "r²SCAN", "starting_structure": "a calculated one from the Alexandria database"}, "ground_state": {"method": "r²SCAN", "program": "our DFT code", "energy_above_hull_meV_per_atom": 31, "magnetic_order": "antiferromagnetic"}, "run_times": {"this_property": ["Our DFT code, r²SCAN single point with Bader charges (24 atoms, 216 k-points, spin-polarised): 67 s on 16 vCPUs (AMD EPYC)."]}}